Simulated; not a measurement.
{"formula": "LaAgTe2", "space_group": "P-42_1m", "property": "electric field gradients and quadrupole couplings", "method": {"name": "r²SCAN+rVV10", "program": "dft", "known_error": "In our tests on 74 crystals, 83 quadrupole couplings of various elements lay typically 10% from the measured ones, and within 25% four times in five, though small ones can be far off."}, "notes": ["The gradients are for atoms at rest. Vzz is the tensor's principal value of largest size. A coupling is the size of eQVzz/h, for the isotope's tabulated quadrupole moment Q (Stone, IAEA, INDC(NDS)-0833, 2021).", "Spin–orbit coupling is left out, which can move the gradients at and beside Te. In our tests it moved some heavy elements' by next to nothing, and Bi's in Bi₂Se₃ by over half.", "The remaining notes are on the crystal's structure and ground state.", "r²SCAN+rVV10 puts Cu's and Ag's filled d levels too high, so such a compound's gap is typically 0.6 to 1.1 eV too narrow, and can close."], "caution": "Some of these results are doubtful; see the notes after them.", "values": {"sites": {"Ag": {"Vzz_1e21_V_per_m2": 4.68, "asymmetry": 0.0}, "La": {"Vzz_1e21_V_per_m2": -3.94, "asymmetry": 0.93, "Vzz_axis": "at right angles to c (towards a neighbouring Te)", "isotope": "139La", "quadrupole_coupling_size_MHz": 19.6, "highest_NQR_line_MHz": 3.81}, "Te": {"Vzz_1e21_V_per_m2": 19.0, "asymmetry": 0.7}}}, "structure": {"cell": {"a": 7.34, "c": 4.893}, "sites": [["Ag", "2a", 0, 0, 0], ["La", "2c", 0, 0.5, 0.2195], ["Te", "4e", 0.2007, 0.7007, 0.7323]], "relaxed_in": "r²SCAN+rVV10", "starting_structure": "a calculated one from the Alexandria database"}, "ground_state": {"method": "r²SCAN+rVV10", "program": "dft", "energy_above_hull_meV_per_atom": 85, "magnetic_order": "none"}, "notes_on_the_results": {"notes": ["Where the asymmetry is near 1, Vzz's sign and axis say little.", "The remaining notes are on the crystal's structure and ground state.", "Another structure of this formula, one from Alexandria in space group P2_1/c, lies 79 meV per atom below the crystal."]}, "run_times": {"this_property": ["r²SCAN+rVV10 single point with electric field gradients (8 atoms, 144 k-points): 31 s on 4 vCPUs (Intel Xeon)."]}}